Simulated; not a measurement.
{"material": "Pm-3m ScAl₃(111) on R-3m Bi(0001)", "family": "joints between two conductors", "design": {"substrate": "Bi", "film": "ScAl3", "fit": 1}, "method": "One abrupt interface between two stoichiometric slabs in vacuum, at 0 K, with the film strained to the substrate. Indices are on the axes of each space group's standard setting. Each crystal was relaxed beforehand in r²SCAN+rVV10 in VASP. The learned potential PET-MAD ranked its faces and endings, and with D3 chose the arrangement, and but for magnetic metals and some other magnets set the film's thinning and inner displacements and each slab's far face, which DFT holds as they are. r²SCAN+rVV10 in our DFT code (PAW, 480 eV, dipole correction) relaxed up to 6 Å on each side of the interface, and the same atoms of each slab alone, for up to three pairs of endings. The values are those of the pair with the highest work of separation less the cost of its two cuts, which is the potential's less what the bare slabs gain in DFT.", "check_against_measurements": {"summary": "The works were compared with published values for 30 pairs. The 6 pairs of solid elements, whose values rest on estimated surface energies, were 0.27 J/m² off (root mean square), but the 24 of a metal on a carbide, nitride or boride, mostly measured as liquid drops and then raised by 28% (the median by which the solid metals' calculated surface energies exceed their liquids' measured surface tensions), were 1.3 J/m² too high on average, and their differences hardly beat predicting none (1.15 against 1.26 J/m²). The work functions of 41 faces, nearly all of elements, were 0.31 eV off, and 0.11 eV too low on average. Works between other compounds, and the distance, are unchecked. About a fifth of the library was added after this comparison: most of its magnets, ordered alloys and semimetals, every crystal of over 24 atoms, and those with Pr, Nd or a noble gas.", "properties": {"work of separation": {"bar": "missed, with an error in a change of 1.18 J/m², against a bar of 0.45 and 1.44 for predicting no change", "least_change_taken_as_resolved": "1.45 J/m²"}, "contact potential": {"bar": "missed, with an error in a change of 0.41 eV, against a bar of 0.30 and 0.82 for predicting no change", "least_change_taken_as_resolved": "0.45 eV"}}}, "warnings": ["Nothing tests how far the two crystals would react in time, or whether this interface could be grown. Other faces, endings or oxygen contents can give very different values."], "caution": "Some of these results are doubtful; see the notes after them.", "substrate": {"formula": "Bi", "space_group": "R-3m", "lattice_lengths_A": [4.524, 4.524, 12.052], "face": "(0001)", "cells_in_the_ending": 1, "outer_planes_before_relaxing": "Bi, Bi at 1.6 Å", "bare_work_function_eV": 4.11}, "film": {"formula": "ScAl3", "space_group": "Pm-3m", "lattice_lengths_A": [4.079, 4.079, 4.079], "face": "(111)", "cells_in_the_ending": 1, "outer_planes_before_relaxing": "ScAl₃, ScAl₃ at 2.4 Å", "on_the_relaxed_bare_face": "each element's outermost atom lies at a depth of 0.0 Å for Al and 0.1 Å for Sc", "note": "The lattice lengths are the unstrained crystal's, and the bare levels the strained film's.", "bare_work_function_eV": 4.32}, "fit": "4 cells of ScAl₃(111) on 7 of Bi(0001), with [1-10] along [41-50], in 124.1 Å² and 122 atoms; the film is strained by +3.7% and +3.7% in the plane and −1.5% along its normal", "values": {"work_of_separation_J_per_m2": 0.81, "shortest_distance_across_A": 2.92, "contact_potential_eV": 0.21}, "standard_errors": {}, "definitions": {"work_of_separation_J_per_m2": "The energy to part the interface into two relaxed slabs, with the film still strained.", "shortest_distance_across_A": "The shortest distance between an atom of the substrate and one of the film.", "contact_potential_eV": "The film's work function less the substrate's, on the bare faces that join."}, "search": ["the learned potential PET-MAD, with D3's dispersion, relaxed 32 placings, and has a work of separation of 0.92 J/m² for this one", "Bi ends, before relaxing and in one cell of its face, in Bi, Bi at 1.6 Å", "ScAl₃ ends, before relaxing and in one cell of its face, in ScAl₃, ScAl₃ at 2.4 Å"], "other_endings": [], "bonding": "shortest distance across 2.92 Å (Al–Bi, the film's atom first); contacts within 1.17 times their covalent radii and 0.7 Å of both atoms' shortest: Al–Bi 4.8 per nm² at 2.92–2.94 Å, Sc–Bi 5.6 per nm² at 2.92–3.44 Å", "structure": {"cell_A": [[-2.262, 11.753, 0.0], [-9.047, -7.835, 0.0], [0.0, 0.0, 35.84]], "symbols": "Bi Bi Bi Bi Bi Bi Bi Bi Bi Bi Bi Bi Bi Bi Bi Bi Bi Bi Bi Bi Bi Bi Bi Bi Bi Bi Bi Bi Bi Bi Bi Bi Bi Bi Bi Bi Bi Bi Bi Bi Bi Bi Sc Al Al Al Sc Al Al Al Sc Al Al Al Sc Al Al Al Sc Al Al Al Sc Al Al Al Sc Al Al Al Sc Al Al Al Sc Al Al Al Sc Al Al Al Sc Al Al Al Sc Al Al Al Sc Al Al Al Sc Al Al Al Sc Al Al Al Sc Al Al Al Sc Al Al Al Sc Al Al Al Sc Al Al Al Sc Al Al Al", "substrate_atoms": 42, "positions_from_the_learned_potential_A": [[-6.79, -1.3, 7.07], [-4.53, 0.01, 8.67], [-4.53, -2.61, 11.21], [-6.79, -1.31, 12.82], [-4.45, 7.83, 15.11], [-4.44, -2.58, 16.82], [-9.05, 2.62, 7.07], [-6.79, 3.92, 8.67], [-6.79, 1.3, 11.21], [-9.07, 2.58, 12.84], [-4.57, -0.02, 15.15], [-6.86, 1.36, 16.81], [-4.53, 2.62, 7.07], [-2.27, 3.92, 8.67], [-2.26, 1.3, 11.21], [-4.53, 2.62, 12.84], [-0.01, 0.0, 15.16], [-2.31, 1.26, 16.8], [-6.79, 6.53, 7.07], [-4.53, 7.84, 8.67], [-4.53, 5.22, 11.21], [-6.78, 6.52, 12.84], [-2.32, 3.85, 15.09], [-4.53, 5.22, 16.63], [-9.05, -5.22, 7.07], [-6.79, -3.91, 8.67], [-9.05, 5.22, 11.21], [-9.02, -5.22, 12.84], [-6.83, 3.99, 15.09], [-9.07, 5.28, 16.81], [-2.27, 6.53, 7.07], [-9.05, 0.01, 8.67], [-9.05, -2.61, 11.21], [-2.28, 6.52, 12.84], [-6.79, -3.87, 15.15], [-9.08, -2.7, 16.81], [-2.27, -1.3, 7.07], [-0.01, 0.01, 8.67], [-2.26, 9.14, 11.21], [-2.28, -1.28, 12.84], [-9.02, -0.03, 15.14], [-2.2, 9.13, 16.8], [-7.94, 4.57, 28.72], [-4.57, 0.68, 28.77], [-5.12, 3.53, 28.77], [-7.32, 1.64, 28.77], [-9.07, 1.3, 26.38], [-6.79, 3.25, 26.43], [-6.23, 0.33, 26.43], [-9.65, 4.23, 26.43], [-5.67, 1.95, 24.08], [-6.8, -5.89, 24.08], [-8.5, 2.93, 24.08], [-6.24, 4.89, 24.08], [-7.93, 4.57, 21.77], [-4.53, 0.64, 21.75], [-5.12, 3.56, 21.79], [-7.37, 1.62, 21.72], [-9.07, 1.29, 19.37], [-6.75, 3.25, 19.44], [-6.2, 0.33, 19.48], [-9.72, 4.18, 19.47], [-6.81, -1.31, 28.72], [-5.7, 6.56, 28.77], [-3.99, -2.34, 28.77], [-6.19, -4.24, 28.77], [-7.93, -4.58, 26.38], [-5.66, -2.63, 26.43], [-7.36, 6.21, 26.43], [-8.52, -1.65, 26.43], [-4.54, -3.93, 24.08], [-7.93, -0.01, 24.08], [-7.37, -2.95, 24.08], [-5.11, -0.99, 24.08], [-6.8, -1.32, 21.8], [-5.69, 6.54, 21.79], [-3.98, -2.3, 21.72], [-6.25, -4.27, 21.75], [-7.93, -4.58, 19.38], [-5.69, -2.67, 19.47], [-7.31, 6.27, 19.41], [-8.53, -1.61, 19.48], [-3.41, 8.48, 28.72], [-9.09, -3.24, 28.77], [-9.65, -0.38, 28.77], [-2.79, 5.56, 28.77], [-4.54, 5.21, 26.38], [-2.27, 7.16, 26.43], [-1.71, 4.25, 26.43], [-5.12, 8.15, 26.43], [-1.15, 5.87, 24.08], [-2.28, -1.97, 24.08], [-3.98, 6.85, 24.08], [-1.71, 8.8, 24.08], [-3.41, 8.47, 21.77], [-9.07, -3.27, 21.72], [-9.64, -0.32, 21.75], [-2.82, 5.54, 21.8], [-4.54, 5.22, 19.56], [-2.24, 7.07, 19.41], [-1.73, 4.27, 19.44], [-5.14, 8.11, 19.44], [-2.28, 2.61, 28.72], [-10.22, 2.64, 28.77], [-8.52, -6.26, 28.77], [-1.66, -0.32, 28.77], [-3.41, -0.66, 26.38], [-1.14, 1.29, 26.43], [-2.84, 10.13, 26.43], [-3.99, 2.27, 26.43], [-0.02, -0.01, 24.08], [-3.41, 3.91, 24.08], [-2.84, 0.97, 24.08], [-0.58, 2.93, 24.08], [-2.29, 2.6, 21.77], [-10.19, 2.58, 21.75], [-8.48, -6.2, 21.75], [-1.74, -0.33, 21.75], [-3.42, -0.66, 19.37], [-1.06, 1.25, 19.46], [-2.86, 10.21, 19.46], [-4.08, 2.3, 19.42]], "relaxed_positions_A": [[-6.79, -1.3, 7.07], [-4.53, 0.01, 8.67], [-4.53, -2.61, 11.21], [-6.8, -1.31, 12.83], [-4.45, 7.81, 15.09], [-4.45, -2.61, 16.83], [-9.05, 2.62, 7.07], [-6.79, 3.92, 8.67], [-6.79, 1.3, 11.21], [-9.07, 2.6, 12.82], [-4.55, -0.02, 15.17], [-6.84, 1.37, 16.84], [-4.53, 2.62, 7.07], [-2.27, 3.92, 8.67], [-2.26, 1.3, 11.21], [-4.52, 2.61, 12.84], [-0.0, -0.0, 15.18], [-2.3, 1.29, 16.82], [-6.79, 6.53, 7.07], [-4.53, 7.84, 8.67], [-4.53, 5.22, 11.21], [-6.79, 6.53, 12.84], [-2.32, 3.86, 15.09], [-4.53, 5.22, 16.65], [-9.05, -5.22, 7.07], [-6.79, -3.91, 8.67], [-9.05, 5.22, 11.21], [-9.03, -5.23, 12.83], [-6.82, 3.98, 15.1], [-9.06, 5.26, 16.84], [-2.27, 6.53, 7.07], [-9.05, 0.01, 8.67], [-9.05, -2.61, 11.21], [-2.27, 6.54, 12.85], [-6.79, -3.88, 15.17], [-9.08, -2.69, 16.83], [-2.27, -1.3, 7.07], [-0.01, 0.01, 8.67], [-2.26, 9.14, 11.21], [-2.28, -1.28, 12.83], [-9.02, -0.02, 15.19], [-2.25, 9.13, 16.84], [-7.94, 4.56, 28.76], [-4.57, 0.67, 28.82], [-5.13, 3.53, 28.82], [-7.32, 1.63, 28.82], [-9.07, 1.29, 26.43], [-6.8, 3.24, 26.47], [-6.24, 0.32, 26.48], [-9.65, 4.22, 26.47], [-5.68, 1.94, 24.13], [-6.81, -5.9, 24.13], [-8.5, 2.92, 24.13], [-6.24, 4.88, 24.13], [-7.94, 4.57, 21.78], [-4.54, 0.64, 21.79], [-5.13, 3.54, 21.81], [-7.35, 1.62, 21.76], [-9.07, 1.28, 19.42], [-6.79, 3.27, 19.43], [-6.19, 0.32, 19.49], [-9.71, 4.15, 19.48], [-6.81, -1.32, 28.76], [-5.7, 6.55, 28.82], [-4.0, -2.35, 28.82], [-6.19, -4.25, 28.82], [-7.94, -4.59, 26.43], [-5.67, -2.64, 26.47], [-7.37, 6.2, 26.48], [-8.52, -1.65, 26.47], [-4.54, -3.94, 24.13], [-7.94, -0.02, 24.13], [-7.37, -2.96, 24.13], [-5.11, -1.0, 24.13], [-6.81, -1.32, 21.82], [-5.69, 6.54, 21.82], [-3.98, -2.32, 21.75], [-6.24, -4.26, 21.79], [-7.91, -4.58, 19.43], [-5.68, -2.66, 19.5], [-7.28, 6.29, 19.43], [-8.53, -1.62, 19.5], [-3.42, 8.47, 28.76], [-9.1, -3.25, 28.82], [-9.65, -0.39, 28.82], [-2.8, 5.55, 28.82], [-4.55, 5.2, 26.43], [-2.27, 7.15, 26.47], [-1.71, 4.24, 26.48], [-5.13, 8.14, 26.47], [-1.15, 5.86, 24.13], [-2.28, -1.98, 24.13], [-3.98, 6.84, 24.13], [-1.72, 8.8, 24.13], [-3.39, 8.47, 21.79], [-9.08, -3.27, 21.76], [-9.63, -0.34, 21.79], [-2.81, 5.53, 21.82], [-4.54, 5.21, 19.58], [-2.23, 7.05, 19.43], [-1.73, 4.25, 19.44], [-5.11, 8.12, 19.45], [-2.29, 2.6, 28.76], [-10.23, 2.63, 28.82], [-8.52, -6.27, 28.82], [-1.67, -0.33, 28.82], [-3.41, -0.67, 26.43], [-1.14, 1.28, 26.47], [-2.84, 10.12, 26.48], [-4.0, 2.26, 26.47], [-0.02, -0.02, 24.13], [-3.41, 3.9, 24.13], [-2.85, 0.96, 24.13], [-0.59, 2.92, 24.13], [-2.3, 2.58, 21.78], [-10.19, 2.58, 21.79], [-8.49, -6.21, 21.79], [-1.73, -0.35, 21.8], [-3.43, -0.65, 19.43], [-1.04, 1.27, 19.48], [-2.88, 10.22, 19.49], [-4.1, 2.3, 19.43]], "largest_force_eV_per_A": 0.032}, "notes_on_the_results": {"warnings": ["Bi has few states at its Fermi level, which its faces, strain or doping can therefore move, and it's calculated without spin–orbit coupling."]}, "run_times": ["structure search with the learned potential PET-MAD and D3 (122 atoms): 160 s on 16 vCPUs (AMD EPYC).", "r²SCAN+rVV10 relaxation of a slab in our DFT code, 3 runs (42 to 122 atoms): 54 to 191 s each on 16 vCPUs (AMD EPYC).", "r²SCAN+rVV10 single point of a slab in our DFT code (122 atoms): 182 s on 60 vCPUs (AMD EPYC).", "r²SCAN+rVV10 single point of a slab in our DFT code, 2 runs (42 to 80 atoms): 110 to 220 s each on 16 vCPUs (AMD EPYC, Intel Xeon)."]}